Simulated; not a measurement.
{"formula": "Ta3Al", "space_group": "Pm-3n", "property": "relaxed structure and formation energy", "method": {"name": "r²SCAN", "program": "dft", "known_error": "On alloys and other crystals with few anions or none in our tests, it missed measured formation enthalpies by 0.05 eV per atom and volumes by 1.5% on average. Its competing phases and elements may have used any of our builds. Put on one zero, their energies agreed within 0.13 meV per atom in nine of ten, but about one magnetic run in fifty ended in another state."}, "notes": ["A learned potential took the relaxation's first steps, and DFT finished it. No distortion of lower symmetry was looked for, except any that an order of spins or orbitals brings, so the crystal may be unstable against one.", "The values with spin–orbit coupling rest on a further run, with no atom moved. All the others leave it out.", "The hull is built from a list of measured and predicted phases of these elements, in the same method. Most of those were relaxed by a learned potential and then loosely by DFT, which in a few left the potential's cell as it was.", "In our tests the cohesive energies of 22 transition metals missed by 0.4 eV per atom on average, and a compound carries its elements' errors in proportion.", "The states at the Fermi level are averaged over about 0.1 eV.", "The formation energy is relative to bcc Ta and fcc Al."], "structure": {"cell": {"a": 5.181}, "sites": [["Ta", "6c", 0.25, 0, 0.5], ["Al", "2a", 0, 0, 0]], "relaxed_in": "r²SCAN", "before_relaxation": {"source": "a calculated one from the Alexandria database", "space_group": "Pm-3n", "cell": {"a": 5.204}, "sites": [["Ta", "6c", 0.25, 0, 0.5], ["Al", "2a", 0, 0, 0]]}}, "values": {"formation_energy_eV_per_atom": -0.154, "energy_above_hull_meV_per_atom": 76, "cohesive_energy_eV_per_atom": 7.02, "band_gap_eV": 0.0, "states_at_fermi_level_per_eV_per_atom": 1.35, "unenhanced_sommerfeld_coefficient_mJ_per_K2_per_mol_of_atoms": 3.17, "density_g_per_cm3": 13.61, "volume_Å3_per_atom": 17.38, "magnetic_order": "none", "formation_energy_with_spin_orbit_eV_per_atom": -0.158, "band_gap_with_spin_orbit_eV": 0.0, "states_at_fermi_level_with_spin_orbit_per_eV_per_atom": 1.37, "dimensions_of_bonding": 3, "is_polar": false, "nearest_neighbours_Å": {"Ta–Ta": 2.59, "Ta–Al": 2.9}, "neighbours": {"Ta": "10 Ta (2 at 2.59 and 8 at 3.17 Å) and 4 Al at 2.90 Å", "Al": "12 Ta at 2.90 Å [icosahedron]"}, "lowest_mixture_of_other_formulas": [{"formula": "Ta2Al", "space_group": "P4_2/mnm", "share_of_atoms": 0.6, "formation_energy_eV_per_atom": -0.302, "structure_is_from": "the Materials Project"}, {"formula": "Ta7Al", "space_group": "F4_132", "share_of_atoms": 0.4, "formation_energy_eV_per_atom": -0.124, "structure_is_from": "our own calculations"}], "energy_above_that_mixture_meV_per_atom": 76}, "measured": ["Measured on Ta3Al (phase not stated): band gap 0 eV (metallic, no gap).", "Measured on Ta3Al (phase not stated): formation enthalpy -37.2 kJ/mol (298 K, Knudsen effusion mass spectrometry)."], "notes_on_the_results": {"notes": ["Another structure of this formula, one from Alexandria in space group Cmcm, lies 38 meV per atom below the crystal. That structure has a formation energy of −0.192 eV per atom and 17.3 Å³ per atom, and is listed with 8 atoms in its primitive cell. On its own mesh of k-points, that structure's gap is zero in r²SCAN.", "The relaxed crystal is itself among the listed phases, one built by analogy with a form of Nb₃Al.", "No lower state came from starting with parallel or opposed spins."]}, "run_times": {"relaxation_and_ground_state": ["The learned potential PET-MAD, first guess at the structure, which DFT may not use (8 atoms): 7 s on 4 vCPUs (AMD EPYC).", "r²SCAN single point, 9 runs: from 7 s (8 atoms, 256 k-points, light settings) to 43 s (16 atoms, 128 k-points, spin-polarised, light settings) on 4 vCPUs (Intel Xeon), summing to 2.4 min.", "r²SCAN single point, 2 runs (16 atoms, 128 k-points, spin-polarised, light settings): 9 to 17 s each on 16 vCPUs (Intel Xeon).", "r²SCAN relaxation (8 atoms, 7×7×7 k-mesh, 4 steps): 13 s on 4 vCPUs (Intel Xeon).", "r²SCAN single point with band energies, 2 runs (8 atoms, 500 k-points, bands at 78 k-points): 13 to 15 s each on 4 vCPUs (Intel Xeon).", "r²SCAN single point with density of states (8 atoms, 128 k-points, 1,024-point k-mesh for the density of states): 19 s on 4 vCPUs (Intel Xeon).", "r²SCAN+SOC single point with density of states (8 atoms, 128 k-points, 1,024-point k-mesh for the density of states): 5 s on 16 vCPUs (Intel Xeon).", "Together these used 22 vCPU-minutes."]}}